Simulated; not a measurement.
{"formula": "VNi4Ge", "space_group": "C2/m", "property": "magnetocrystalline anisotropy and orbital moments", "method": {"name": "r²SCAN with spin–orbit coupling, in the projected form, by second variation, summed by tetrahedra, without the spins' canting", "program": "dft", "known_error": "On 20 ferromagnetic metals in our tests, given their measured structures and orders, it had the measured easy direction for 16 and the anisotropy constant within a factor of two for 10, but another order can reverse its sign. r²SCAN has no unique form for spins that can tilt. On 60 random magnets with small cells, in the DFT code but with smearing, older PAW data and coarser k-meshes, the spin–orbit part in its multicollinear form, which we trust less, differed from the projected form's by a median of 21%, and had the other sign for 6."}, "notes": ["The anisotropy is for 0 K, and includes the dipolar energy. We haven't tested the orbital moments against measurements.", "An element's sites are numbered as they come in the structure."], "caution": "The crystal's structure or ground state is in some doubt; see the notes after the results.", "values": {"anisotropy_constant_MJ_per_m3": 0.18, "anisotropy_energy_meV_per_magnetic_atom": 0.075, "easy_axis": "[3 0 −2]", "hard_axis": "b", "direction_is_clear_of_the_k_point_error": true, "orbital_moments_μB": {"spins along [3 0 −2]": {"V": 0.007, "Ni1": 0.011, "Ni2": 0.012}, "spins along [0.77 0 1]": {"V": 0.0, "Ni1": 0.003, "Ni2": 0.004}}}, "structure": {"cell": {"a": 4.247, "b": 7.696, "c": 4.247, "beta": 103.82}, "sites": [["V", "2a", 0, 0, 0], ["Ni", "4g", 0, 0.3344, 0], ["Ni", "4h", 0, 0.1637, 0.5], ["Ge", "2d", 0, 0.5, 0.5]], "relaxed_in": "r²SCAN", "starting_structure": "a calculated one from the Alexandria database"}, "ground_state": {"method": "r²SCAN", "program": "dft", "energy_above_hull_meV_per_atom": 38, "magnetic_order": "antiferromagnetic", "kind_of_order_is_decided_in_this_method": false}, "notes_on_the_results": {"notes": ["In the calculated order, spins are parallel out to 4.25 Å, and opposed in all of the V–V pairs at 4.40 Å and in none at 5.24 Å. The real crystal's pattern can be another.", "Spin–orbit coupling is added to the collinear state by second variation. In r²SCAN the spin moments within atomic spheres are V ±0.31, Ni1 ±0.14, Ni2 ±0.14 μB.", "The easiest direction is [3 0 −2]. Spins along [0.77 0 1] cost 0.075 meV per magnetic atom more, and along b, the hardest, 0.089. The barrier between the first two is K = 0.179 MJ/m³, to within about 0.015 from the k-points and how they are summed.", "In meV per magnetic atom, the energy along [0.77 0 1] less that along [3 0 −2] is made of +0.069 from spin–orbit coupling in second variation with smearing, +0.006 from removing the smearing and +0.000 from the dipolar fields between the atoms (without a sample's shape). Half the change in each element's spin–orbit energy is V −0.002, Ni +0.070, Ge +0.002. That splits what two elements cause together equally between them, and would add up to the first part if second order were exact.", "Orbital moments are means over a site's atoms, projected on orthogonalised (Löwdin) atomic orbitals, in second variation, and positive where parallel to the atom's spin.", "The dipolar part is summed over the spin density of the run without spin–orbit coupling. It leaves out each atom's field on itself, taking an atom to be all the points that lie nearest to it.", "In its projected form, r²SCAN sees the spin density only along the direction that is being tested, so a tilt of the spins away from that direction has no exchange field. Symmetry lets the spins cant when they lie along some of these directions. The projected form leaves out the energy of that canting, which can exceed the whole anisotropy, and reverse its sign.", "The finest k-mesh has 2,560 points. The directions' energies are summed on it by tetrahedra, which have no smearing but converge more slowly with the k-mesh. The density, the spin and orbital moments and the elements' shares have a Gaussian smearing of 0.1 eV. The PAW data and the cutoff, of 528 eV, are the defaults of the DFT code.", "The remaining notes are on the crystal's structure and ground state.", "The magnetic order is undecided, since the lowest states are too close to rank with confidence. DFT often gives a metal weak moments that the real one lacks, so this one's may not be real."]}, "run_times": {"this_property": ["r²SCAN single point (12 atoms, 320 k-points, spin-polarised): 22 s on 8 vCPUs (Intel Xeon).", "NumPy and SciPy, dipolar sum over the spin density: 4 s on 8 vCPUs (Intel Xeon).", "r²SCAN single point with force-theorem magnetic anisotropy, continued from the converged state (12 atoms, 320 k-points, 2,560-point k-mesh for the non-self-consistent bands, spin-polarised): 8.0 min on 8 vCPUs (Intel Xeon).", "Together these used 67 vCPU-minutes."]}}